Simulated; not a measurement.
{"film": "amorphous In–Ga–Zn oxide (In:Ga:Zn = 2:1:1)", "defect": "an added H₂ molecule", "series": "H₂ molecules in amorphous In–Ga–Zn oxide (In:Ga:Zn = 2:1:1), from site to site", "method": "Plane-wave PAW DFT in our DFT code, at the one k-point (¼, ¼, ¼) and at the film's own fixed lattice. r²SCAN found the structures, with the middle of a smooth cutoff at 330 eV in the searches and then at 540 eV. HSE06, DD-PBE0 and HISS are single points at those structures, at 510 eV. DD-PBE0 has 1/ε∞ = 0.267 of exact exchange, by the film's calculated ε∞, and HISS is a double range-separated hybrid. An even number of electrons was relaxed without spin, and then tested for a lower magnetic state in r²SCAN, but in the hybrids only at saddles with a narrow gap. \"HSE06, relaxed\" is no single point, but has each structure converged again in HSE06. At each charge DFT relaxed starting structures about the site, and for a full shell that stayed there a learned potential proposed more. The lowest form at the site was taken, which needn't be the lowest in the cell. Where hops were searched, it then settled, step by step, into any lower minimum that it reaches with its electrons kept, either over less than 0.2 eV or, if that minimum is no hop away, by a way no higher than its lowest hop. Values are for the settled form unless they say otherwise. Only intact H₂ was searched, and a split pair may lie lower. Its turning is treated as a harmonic vibration, which is crude in a wide void. A formation energy has the Fermi level at the conduction edge, counts O from ½O₂ and H from ½H₂ at rest, and has Kumagai and Oba's correction for a charge's images. A level (q/q′) is the Fermi level at which those charges tie. Levels are counted from the same method's conduction edge in the perfect cell, with its atoms at rest, so a negative one is in the gap and a positive one in the band. That edge is at Γ, from a 2×2×2 mesh. Electrons that spread over more than a quarter of the atoms are the band's, and give no value. Atoms' shares and charges, lengths and harmonic wavenumbers are r²SCAN's. A free energy adds the ideal gas and three modes for each atom that comes or goes, and no other change in the film's vibrations or edges. To see whether the glass itself had relaxed, each full shell's form was undone, with any missing O put back in the best of up to 25 holes. A form one hop away wasn't, and may include such a gain. It's the end of one of the lowest few hops, and others may end lower. In, Ga and Zn count as bonded to O within 2.65, 2.35 and 2.5 Å, and to H within 2.45, 2.2 and 2.25. A bond to O is broken or made if it passes that by 0.15 Å on both sides. Coordinates are in Å from the O, the vacant site, the H or the middle of two H.", "film's_making": "The film is modelled by 8 cubic, periodic and stoichiometric cells of 171 atoms, with no surface and no hydrogen of their own. A learned potential cooled each from a melt, at 10 K/ps from 1,900 to 700 K, at no pressure. r²SCAN relaxed the cells to zero pressure, though a cube keeps a shear stress of about 1 GPa, and aged them: it put a vacancy (neutral, and +2) or a proton at each O, or a hydride beside each metal atom, relaxed, undid that and relaxed again, and kept any form that was over 0.04 eV lower with no O–O or metal–metal bond. A wider search can still find lower ones. A sputtered or ALD film isn't made so, and its structure may differ.", "known_errors": "At 34 sites r²SCAN's search was repeated with twice the effort and another seed. Of their 60 forms, 49 kept their energy within 0.05 eV. Seven came out lower, by up to 0.4 eV (about 30% of r²SCAN's gap), and four higher, by up to 0.75. Forms in five compositions were relaxed again in cells eight times as large, in r²SCAN at the lower cutoff and with no new search. Some bare vacancies then gave their electrons to the band, and fell by 0.4 to 1.5 eV (30% of r²SCAN's gap or more), so the small cell can hold forms that a film wouldn't. They were all three neutral ones whose filled level lay within 0.3 eV of the conduction edge, three of 13 from there to 0.7, and seven of nine at +1 within 0.6, but none of 13 deeper forms. With electrons kept at the defect, 39 levels moved by 0.05 eV (root mean square; 4% of that gap), and 81 formation energies by 0.06, but 20 others, in which more than five atoms move over 0.5 Å, by 0.18 (15%). At the same structures, 16 r²SCAN levels differed in VASP by 0.04 eV, and 40 formation energies by 0.07 (root mean squares; 3 and 5% of the gap). From each method's conduction edge, 29 levels lay on average 0.57 eV higher in r²SCAN than in the RPA with G₀W₀'s edge, and 0.40 higher in HSE06 (19 and 14% of G₀W₀'s gap). DD-PBE0's and HISS's differed from the RPA's by 2 and 5% of it (root mean squares), though their gaps are 17% wider.", "lab_check": "We found no measured energy of H₂ in such a film, so that is unchecked. In crystalline ZnO, r²SCAN's harmonic H–H stretch was 1.4% under the one that measured lines imply.", "cell": {"atoms": "In36 Ga18 Zn18 O99", "side_Å": 13.0, "film's_density_g/cm³": 6.1}, "site": "cell 4, site 163, an O that was chosen beside its cell's widest void", "cell's_gap_eV": {"r²SCAN": 1.24, "HSE06": 2.34, "DD-PBE0": 3.2, "HISS": 3.27, "HSE06, relaxed": 2.38}, "charges": [{"charge": "0", "starting_structures": "33, of which 1 went to another place or bonding", "hydrogen_is": "one H on metal and a hydroxyl", "hydrogen": [{"nearest_O_Å": 0.981, "next_O_Å": 2.02, "between_those_O_Å": 2.98, "nearest_O's_metals": "Zn at 2.02 Å (5 O), In at 2.19 Å (6 O), In at 2.56 Å (5 O)", "other_H_Å": 2.287, "Bader_charge_e": 0.61}, {"nearest_O_Å": 2.593, "its_metals": "In at 1.75 Å (4 O)", "other_H_Å": 2.287, "Bader_charge_e": -0.39}], "from_the_chosen_site_Å": 1.86, "film's_change": {"furthest_move": "O by 0.62 Å", "move_over_0.5_Å": "2 O", "bonds_broken": "1 In–O and 1 Zn–O", "bonds_made": "1 Zn–O"}, "H's_wavenumbers_cm⁻¹": [3452, 1687, 1030, 783, 689, 484], "formation_energy_eV": {"r²SCAN": -0.53, "HSE06": -0.52, "DD-PBE0": -0.54, "HISS": -0.62}, "a_lower_form_one_hop_away": {"hop": "the proton moves to another O", "barrier_in_r²SCAN_eV": 0.48, "formation_energy_eV": {"r²SCAN": -0.8, "HSE06": -0.78, "DD-PBE0": -0.8, "HISS": -0.88}}, "to_add_for_a_free_energy_eV": {"for its H, against 0.05 bar of H₂": {"100 °C": 0.73}}}], "notes": ["At charge 0, relaxing in HSE06 led to another structure, with a move of 0.6 Å, so that has no value.", "At charge 0, it settled outside the places or the bonding that were searched, and the values are for where it went."], "note_on_the_runs": "A run of rough relaxations has up to four, with the time of all and the steps of the longest.", "run_times": ["rough r²SCAN relaxations of a search, in our DFT code, 12 runs (171 to 173 atoms): 51 to 537 s each on 8 vCPUs (AMD EPYC).", "relaxations with a learned potential, and not DFT (173 atoms): 6 s on one shared H100.", "r²SCAN relaxation and single point, in our DFT code (173 atoms): 211 s on 8 vCPUs (AMD EPYC).", "single points in HSE06, DD-PBE0, HISS, with the search for lower states, in our DFT code, 2 runs (171 to 173 atoms): 39 to 55 s each on one H200.", "HSE06 relaxation and single point, in our DFT code, 2 runs (171 to 173 atoms): 27 to 30 s each on one H200.", "r²SCAN force constants by finite differences, in our DFT code (173 atoms): 739 s on 8 vCPUs (AMD EPYC).", "the molecule H₂ in each method, in our DFT code (2 atoms): 179 s on 8 vCPUs (AMD EPYC).", "r²SCAN relaxation and single point, in our DFT code (171 atoms): 14 s on one H200.", "single points in r²SCAN, HSE06, DD-PBE0, HISS, with the search for lower states, in our DFT code (171 atoms): 123 s on one H200.", "single points in HSE06, with the search for lower states, in our DFT code (171 atoms): 37 s on one H200."]}